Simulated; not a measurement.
{"formula": "SrNp2N4", "space_group": "I4_1/amd", "property": "relaxed structure and formation energy", "method": {"name": "r²SCAN", "program": "dft", "known_error": "On compounds of Pa to Cm in our tests, with or without rVV10, it missed over 50 measured formation enthalpies by 0.07 to 0.08 eV per atom and 147 volumes by 2.2% on average."}, "notes": ["A learned potential took the relaxation's first steps, and DFT finished it. No distortion of lower symmetry was looked for, except any that an order of spins or orbitals brings, so the crystal may be unstable against one.", "The values with spin–orbit coupling rest on a further run, with no atom moved and the spins started along c. All the others leave it out. With Pa to Cm we haven't tested the coupling's effect on the formation energy against measurement, and it can differ much between functionals and between programs.", "The hull is built from a list of measured and predicted phases of these elements, in the same method. Most of those were relaxed by a learned potential and then loosely by DFT, which in a few left the potential's cell as it was.", "In our tests the cohesive energies of Th to Cm missed by up to 1 eV per atom.", "The formation energy is relative to fcc Sr (ferromagnetic in r²SCAN, unlike the real metal; the moments lower that metal by about 8 meV per Sr atom), α-Np and N₂ molecules.", "A partly filled 5f shell has several states in r²SCAN, and a calculation can end in one that is up to 0.1 eV per atom above the lowest, with another gap and another ranking of the magnetic orders. An order of the 5f electrons can distort a crystal far more here than it really does: in our tests it strained a cubic one by 3.5%.", "The moments on neptunium are the spins alone, without the orbital moment, which opposes the spin and is usually as large or larger. The real moments on neptunium, and their order, may be quite different, or they may vanish.", "Neptunium has no stable isotope, so this crystal is radioactive.", "r²SCAN can choose the wrong magnetic order, or give one to a crystal that really has none."], "values": {"formation_energy_eV_per_atom": -1.41, "energy_above_hull_meV_per_atom": 0, "cohesive_energy_eV_per_atom": 5.65, "band_gap_eV": 0.33, "gap_is_direct": false, "least_direct_gap_eV": 0.48, "density_g_per_cm3": 8.29, "volume_Å3_per_atom": 17.67, "magnetic_order": "ferromagnetic", "kind_of_order_is_decided_in_this_method": true, "net_moment_μB_per_formula_unit": 4.0, "formation_energy_with_spin_orbit_eV_per_atom": -1.436, "band_gap_with_spin_orbit_eV": 0.25, "dimensions_of_bonding": 3, "is_polar": false, "nearest_neighbours_Å": {"Np–N": 2.02, "Sr–N": 2.55}, "neighbours": {"Sr": "4 N at 2.55 Å [SrN₄ tetrahedron, angles 104 to 112°]", "Np": "6 N (2 at 2.02 and 4 at 2.43 Å, the nearest two 180° apart) and 6 Np (4 at 3.49 and 2 at 3.60 Å) [NpN₆ octahedron, uneven bonds, angles 77 to 103°]", "N": "3 Np (1 at 2.02 and 2 at 2.43 Å) and 1 Sr at 2.55 Å"}, "lowest_mixture_of_other_formulas": [{"formula": "Sr2Np2N5", "space_group": "Ima2", "share_of_atoms": 0.643, "formation_energy_eV_per_atom": -1.306, "structure_is_from": "Alexandria"}, {"formula": "Np2N3", "space_group": "Ia-3", "share_of_atoms": 0.357, "formation_energy_eV_per_atom": -1.549, "structure_is_from": "the Materials Project"}], "energy_above_that_mixture_meV_per_atom": -17}, "structure": {"origin_choice": 2, "cell": {"a": 7.198, "c": 9.552}, "sites": [["Sr", "4a", 0, 0.75, 0.125], ["Np", "8d", 0, 0, 0.5], ["N", "16h", 0, 0.0288, 0.2896]], "relaxed_in": "r²SCAN", "before_relaxation": {"source": "a guess, made by putting other elements into another crystal's structure, and relaxing or resizing it with learned potentials", "left_out_as_compressed": true, "compared_with": "the relaxed cell, which is over 3% larger"}}, "notes_on_the_results": {"notes": ["The crystal's relaxation began in space group Fd-3m with 14 atoms in the primitive cell, and didn't keep that symmetry.", "Through its 4 N, Sr shares corners with 12 Np. Through its 6 N, Np shares edges with 6 Np, and corners with 6 Sr.", "Another structure of this formula, one built by analogy with a form of SrPu₂N₄, in space group Fd-3m, lies 16 meV per atom above the crystal.", "The band gap is indirect, from the zone-boundary point k = (0, 0, 1) to Γ. Both edges of the gap belong to the majority spin. The least direct gap within one spin lies at the zone-boundary point k = (0.5, 0, 0.5). r²SCAN puts the filled 5f levels of neptunium too high and the empty ones too low, so the real gap may be much wider than r²SCAN's. Here k is in the reciprocal axes of the conventional cell.", "Spin–orbit coupling changes the gap by at most a third, and on average narrows the direct gaps by under a third of the least one, so the bands are taken not to be inverted by it."]}, "run_times": {"relaxation_and_ground_state": ["The learned potential PET-OMat, first guess at the structure, which DFT may not use (14 atoms): 8 s on 4 vCPUs (AMD EPYC).", "r²SCAN single point, 17 runs (14 atoms): from 14 s (5×5×5 k-mesh, light settings) to 4.5 min (4×4×4 k-mesh, spin-polarised, light settings) on 4 vCPUs (Intel Xeon), summing to 24 min.", "r²SCAN single point, 13 runs (spin-polarised): from 29 s (14 atoms, 4×4×4 k-mesh) to 3.2 min (28 atoms, 64 k-points, light settings) on 16 vCPUs (Intel Xeon), summing to 16 min.", "r²SCAN relaxation, 4 runs (spin-polarised): from 56 s (14 atoms, 6×6×6 k-mesh, 5 steps) to 7.3 min (14 atoms, 6×6×6 k-mesh, 13 steps) on 16 vCPUs (Intel Xeon), summing to 15 min.", "r²SCAN single point with band energies (14 atoms, 144 k-points, bands at 59 k-points, spin-polarised): 28 s on 16 vCPUs (Intel Xeon).", "r²SCAN single point with band energies, 2 runs (14 atoms, bands at 11 k-points, spin-polarised): 70 s (75 k-points) and 1.8 min (144 k-points) on 4 vCPUs (Intel Xeon).", "r²SCAN+SOC single point with band energies, 2 runs (14 atoms, 75 k-points): 2.4 min (bands at 11 k-points) and 5.2 min (with a search for the band edges over many further k-points) on 16 vCPUs (Intel Xeon).", "Together these used 12 vCPU-hours."]}}